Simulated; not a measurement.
{"formula": "SrCoAl6", "space_group": "P4/mmm", "property": "relaxed structure and formation energy", "method": {"name": "r²SCAN", "program": "dft", "known_error": "On alloys and other crystals with few anions or none in our tests, it missed measured formation enthalpies by 0.05 eV per atom and volumes by 1.5% on average. Its competing phases and elements may have used any of our builds. Put on one zero, their energies agreed within 0.13 meV per atom in nine of ten, but about one magnetic run in fifty ended in another state."}, "notes": ["The hull is built from a list of measured and predicted phases of these elements, in the same method. Most of those were relaxed by a learned potential and then loosely by DFT, which in a few left the potential's cell as it was.", "In our tests the cohesive energies of 22 transition metals missed by 0.4 eV per atom on average, and a compound carries its elements' errors in proportion.", "The states at the Fermi level are averaged over about 0.1 eV.", "A label such as Al1 counts that element's sites, in the structure's order.", "Our list of phases has no other structure of this formula, so none was compared.", "r²SCAN puts the magnetic metals Cr, Fe and Co too low in energy beside many of their compounds, so one that has been made can seem unstable, most of all where that element is among its competing phases. In our tests, the formation energies of CoSb, Co₂P, Zr₂Co, HfCo₂, FeGe, FeSi and Cr₃Si lay about 0.1 to 0.2 eV per atom above measured ones, but those of Pt's alloys with Cr or Fe (CrPt₃, FePt, FePt₃ and Fe₃Pt) lay about as far below."], "values": {"formation_energy_eV_per_atom": -0.239, "energy_above_hull_meV_per_atom": 129, "cohesive_energy_eV_per_atom": 3.75, "band_gap_eV": 0.0, "states_at_fermi_level_per_eV_per_atom": 0.4, "unenhanced_sommerfeld_coefficient_mJ_per_K2_per_mol_of_atoms": 0.94, "density_g_per_cm3": 3.39, "volume_Å3_per_atom": 18.91, "magnetic_order": "none", "dimensions_of_bonding": 3, "is_polar": false, "nearest_neighbours_Å": {"Co–Al": 2.47, "Al–Al": 2.59, "Sr–Al": 3.24}, "neighbours": {"Sr": "16 Al (8 at 3.24 and 8 at 3.64 Å)", "Co": "8 Al at 2.47 Å [cube]", "Al1": "5 Al (1 at 2.59 and 4 at 2.69 Å) and 4 Sr at 3.24 Å", "Al2": "2 Co at 2.47 Å, 7 Al (1 at 2.61, 2 at 2.69 and 4 at 2.97 Å) and 2 Sr at 3.64 Å"}, "lowest_mixture_of_other_formulas": [{"formula": "SrCo2Al9", "space_group": "P6/mmm", "share_of_atoms": 0.75, "formation_energy_eV_per_atom": -0.399, "structure_is_from": "the Materials Project"}, {"formula": "SrAl4", "space_group": "I4/mmm", "share_of_atoms": 0.156, "formation_energy_eV_per_atom": -0.26, "structure_is_from": "the Materials Project"}, {"formula": "SrAl2", "space_group": "Imma", "share_of_atoms": 0.094, "formation_energy_eV_per_atom": -0.3, "structure_is_from": "the Materials Project"}], "energy_above_that_mixture_meV_per_atom": 129}, "structure": {"cell": {"a": 4.204, "c": 8.56}, "sites": [["Sr", "1a", 0, 0, 0], ["Co", "1b", 0, 0, 0.5], ["Al", "2h", 0.5, 0.5, 0.151], ["Al", "4i", 0, 0.5, 0.3474]], "relaxed_in": "r²SCAN", "before_relaxation": {"source": "a guess, made by putting other elements into a known structure and scaling its cell", "space_group": "P4/mmm", "cell": {"a": 4.32, "c": 8.178}, "sites": [["Sr", "1a", 0, 0, 0], ["Co", "1b", 0, 0, 0.5], ["Al", "2h", 0.5, 0.5, 0.1501], ["Al", "4i", 0, 0.5, 0.3334]]}}, "notes_on_the_results": {"notes": ["DFT reaches this structure both by itself and after a learned potential has taken the relaxation's first steps. No distortion of lower symmetry was looked for, except any that an order of spins or orbitals brings, so the crystal may be unstable against one.", "The formation energy is relative to fcc Sr (ferromagnetic in r²SCAN, unlike the real metal; the moments lower that metal by about 8 meV per Sr atom), ferromagnetic fcc Co (lower in r²SCAN than its usual form) and fcc Al.", "No lower state came from starting with parallel or opposed spins."]}, "run_times": {"relaxation_and_ground_state": ["The learned potential PET-OMat, first guess at the structure, which DFT may not use (8 atoms): 5 s on 4 vCPUs (AMD EPYC).", "r²SCAN single point, 12 runs: from 4 s (8 atoms, 196 k-points, light settings) to 16 s (16 atoms, 98 k-points, spin-polarised, light settings) on 4 vCPUs (AMD EPYC), summing to 1.8 min.", "r²SCAN single point (16 atoms, 128 k-points, spin-polarised, light settings): 10 s on 16 vCPUs (AMD EPYC).", "r²SCAN relaxation, 2 runs (8 atoms, 5 steps): 10 s (100 k-points) and 12 s (294 k-points) on 4 vCPUs (AMD EPYC).", "r²SCAN single point with band energies (8 atoms, 294 k-points, bands at 158 k-points): 10 s on 4 vCPUs (AMD EPYC).", "Together these used 12 vCPU-minutes."]}}